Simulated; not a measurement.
{"formula": "Y3RhSe2", "space_group": "Immm", "property": "relaxed structure and formation energy", "method": {"name": "r²SCAN", "program": "dft", "known_error": "On compounds other than oxides and halides in our tests, it missed measured formation enthalpies by 0.06 eV per atom and volumes by 1.6% on average. Its competing phases and elements may have used any of our builds. Put on one zero, their energies agreed within 0.13 meV per atom in nine of ten, but about one magnetic run in fifty ended in another state."}, "notes": ["A learned potential took the relaxation's first steps, and DFT finished it. No distortion of lower symmetry was looked for, except any that an order of spins or orbitals brings, so the crystal may be unstable against one.", "The hull is built from a list of measured and predicted phases of these elements, in the same method. Most of those were relaxed by a learned potential and then loosely by DFT, which in a few left the potential's cell as it was.", "In our tests the cohesive energies of 22 transition metals missed by 0.4 eV per atom on average, and a compound carries its elements' errors in proportion.", "The states at the Fermi level are averaged over about 0.1 eV.", "A label such as Y1 counts that element's sites, in the structure's order.", "The formation energy is relative to hcp Y (ferromagnetic in r²SCAN, unlike the real metal; the moments lower that metal by about 40 meV per Y atom), fcc Rh and trigonal Se.", "Our list of phases has no other structure of this formula, so none was compared."], "caution": "Some of these results are doubtful; see the notes after them.", "structure": {"cell": {"a": 3.967, "b": 5.831, "c": 12.571}, "sites": [["Y", "2a", 0, 0, 0], ["Y", "4i", 0, 0, 0.3511], ["Rh", "2d", 0.5, 0, 0.5], ["Se", "4j", 0.5, 0, 0.1731]], "relaxed_in": "r²SCAN", "before_relaxation": {"source": "a calculated one from the Alexandria database", "space_group": "Immm", "cell": {"a": 3.974, "b": 5.838, "c": 12.653}, "sites": [["Y", "2a", 0, 0, 0], ["Y", "4i", 0, 0, 0.3488], ["Rh", "2d", 0.5, 0, 0.5], ["Se", "4j", 0.5, 0, 0.1723]]}}, "values": {"formation_energy_eV_per_atom": -1.6, "energy_above_hull_meV_per_atom": 59, "cohesive_energy_eV_per_atom": 5.41, "band_gap_eV": 0.0, "states_at_fermi_level_per_eV_per_atom": 0.5, "unenhanced_sommerfeld_coefficient_mJ_per_K2_per_mol_of_atoms": 1.19, "density_g_per_cm3": 6.03, "volume_Å3_per_atom": 24.23, "magnetic_order": "antiferromagnetic", "kind_of_order_is_decided_in_this_method": true, "net_moment_μB_per_formula_unit": 0.0, "dimensions_of_bonding": 3, "is_polar": false, "nearest_neighbours_Å": {"Y–Rh": 2.73, "Y–Se": 2.93}, "neighbours": {"Y1": "2 Rh at 2.92 Å and 4 Se at 2.94 Å", "Y2": "2 Rh at 2.73 Å and 4 Se (2 at 2.93 and 2 at 2.99 Å)", "Rh": "6 Y (4 at 2.73 and 2 at 2.92 Å) [octahedron, angles 87 to 93°]", "Se": "6 Y (2 at 2.93, 2 at 2.94 and 2 at 2.99 Å) [SeY₆ octahedron, angles 83 to 96°]"}, "shortest_distances_of_other_pairs_Å": {"Y–Y": 3.74, "Rh–Rh": 3.97}, "lowest_mixture_of_other_formulas": [{"formula": "Y6RhSe5", "space_group": "C2/m", "share_of_atoms": 0.8, "formation_energy_eV_per_atom": -1.855, "structure_is_from": "Alexandria"}, {"formula": "YRh", "space_group": "Pm-3m", "share_of_atoms": 0.2, "formation_energy_eV_per_atom": -0.874, "structure_is_from": "the Materials Project"}], "energy_above_that_mixture_meV_per_atom": 59}, "notes_on_the_results": {"notes": ["Through its 4 Se, Y1 shares edges with 4 Y, and corners with 12 Y (Y–Se–Y 86 to 179°). Through its 4 Se, Y2 shares edges with 5 Y, and corners with 10 Y (Y–Se–Y 83 to 179°). That count leaves out Rh.", "Only some starts reach its moments, and DFT often gives such a metal moments that the real one lacks, so this one's may not be real."]}, "run_times": {"relaxation_and_ground_state": ["The learned potential PET-MAD, first guess at the structure, which DFT may not use (6 atoms): 13 s on 4 vCPUs (AMD EPYC).", "r²SCAN single point, 10 runs: from 7 s (6 atoms, 240 k-points, light settings) to 34 s (12 atoms, 120 k-points, spin-polarised, light settings) on 4 vCPUs (AMD EPYC), summing to 2.8 min.", "r²SCAN single point, 4 runs (spin-polarised): from 12 s (6 atoms, 648 k-points) to 21 s (12 atoms, 120 k-points, light settings) on 16 vCPUs (AMD EPYC), summing to 63 s.", "r²SCAN relaxation, 2 runs (6 atoms, 320 k-points): 9 s (4 steps) and 16 s (spin-polarised, 5 steps) on 16 vCPUs (AMD EPYC).", "r²SCAN single point with band energies (12 atoms, 324 k-points, bands at 158 k-points, spin-polarised): 29 s on 16 vCPUs (AMD EPYC).", "Together these used 43 vCPU-minutes."]}}